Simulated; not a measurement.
{"formula": "TaPd5Cu2", "space_group": "I4/mmm", "property": "Raman spectrum", "method": {"name": "harmonic modes at Γ, from force constants by perturbation theory in r²SCAN", "program": "The DFT code, with our own scripts for the modes and their symmetries", "known_error": "In our tests on 8 metals, half of 23 measured Raman lines were met within 2.1%, but three were 13 to 15% off."}, "notes": ["The lines' areas aren't calculated.", "The k-points can move a metal's low modes far: in our tests a denser mesh raised one by half in one metal, and made a large imaginary one real in another.", "The values leave out spin–orbit coupling."], "caution": "Some of these results are doubtful; see the notes after them.", "structure": {"cell": {"a": 3.961, "c": 14.518}, "sites": [["Ta", "2a", 0, 0, 0], ["Pd", "2b", 0, 0, 0.5], ["Pd", "8g", 0, 0.5, 0.1303], ["Cu", "4e", 0, 0, 0.2526]], "relaxed_in": "r²SCAN", "starting_structure": "a guess, made by putting other elements into another crystal's structure, and relaxing or resizing it with learned potentials"}, "values": {"lines_allowed_by_symmetry": 6, "strongest_line_cm-1": null, "strongest_line_percent_of_area": null, "strongest_line_efficiency_1e-9_per_cm_per_sr": null, "total_efficiency_1e-9_per_cm_per_sr": null, "lines": [{"frequency_cm-1": 112, "symmetry": "Eg", "kinetic_energy_and_motion": "Pd 98%"}, {"frequency_cm-1": 136, "symmetry": "Eg", "kinetic_energy_and_motion": "Cu 69%, Pd 31%"}, {"frequency_cm-1": 156, "symmetry": "B1g", "kinetic_energy_and_motion": "Pd 100%"}, {"frequency_cm-1": 167, "symmetry": "A1g", "kinetic_energy_and_motion": "Pd 90%"}, {"frequency_cm-1": 183, "symmetry": "A1g", "kinetic_energy_and_motion": "Cu 90%"}, {"frequency_cm-1": 214, "symmetry": "Eg", "kinetic_energy_and_motion": "Pd 71%, Cu 29%"}], "optical_modes_by_where_symmetry_allows_them": {"Raman": "2A1g + B1g + 3Eg", "infrared": "3A2u + 4Eu", "neither Raman nor infrared": "B2u"}}, "ground_state": {"method": "r²SCAN", "program": "dft", "energy_above_hull_meV_per_atom": 0, "magnetic_order": "none"}, "notes_on_the_results": {"notes": ["In r²SCAN the crystal has no gap, so any laser would be in resonance.", "A separate calculation of its harmonic spectrum, by frozen waves, found no imaginary mode at its own wavevectors."]}, "run_times": {"this_property": ["r²SCAN DFPT Γ-point phonons with their ground state (8 atoms, 800 k-points): 15 min on 16 vCPUs (AMD EPYC)."]}}